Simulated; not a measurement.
{"formula": "MgTe2O5", "space_group": "Pbcn", "property": "relaxed structure and ground state", "method": {"name": "revPBE", "program": "dft", "in_general": "The crystal is relaxed with density functional theory in a plane-wave PAW code, using revPBE, a GGA functional, with spin. DFT starts from a learned potential's guess (PET-MAD or PET-OMat) where that lies near the starting structure, and from the starting structure too where the guess goes far. A few collinear magnetic orders are tried wherever a moment survives, and the relaxation keeps the starting symmetry unless such an order lowers it. All this is at 0 K, for perfectly ordered crystals, without zero-point energy, spin–orbit coupling, a Hubbard U or long-range dispersion forces."}, "values": {"volume_Å3_per_atom": 15.82, "density_g_per_cm3": 4.72, "formation_energy_eV_per_atom": -1.342, "band_gap_eV": 2.48, "least_direct_gap_eV": 2.48, "magnetic_order": "none"}, "structure": {"cell": {"a": 7.483, "b": 10.994, "c": 6.152}, "sites": [["Mg", "4c", 0, 0.0601, 0.25], ["Te", "8d", 0.1391, 0.3464, 0.0162], ["O", "4c", 0, 0.4372, 0.25], ["O", "8d", 0.1462, 0.0657, 0.5514], ["O", "8d", 0.1908, 0.2063, 0.1846]], "relaxed_in": "revPBE", "starting_structure": "a measured one from the Crystallography Open Database", "before_relaxation": {"space_group": "Pbcn", "cell": {"a": 7.239, "b": 10.658, "c": 5.988}, "sites": [["Mg", "4c", 0, 0.0567, 0.25], ["Te", "8d", 0.1334, 0.3454, 0.01], ["O", "4c", 0, 0.4375, 0.25], ["O", "8d", 0.1494, 0.0658, 0.5487], ["O", "8d", 0.1906, 0.2054, 0.1816]]}}, "measured": ["Measured at 295 K: a = 7.239 Å, b = 10.658 Å and c = 5.988 Å (Weil, Acta Crystallographica E, 2005; COD 2207243). The relaxed volume is 9.6% larger. In the measured cell, the relaxed fractional coordinates put every atom within 0.06 Å of its measured place."], "notes_on_the_results": {"notes": ["Relaxed MgTe₂O₅: space group Pbcn, 32 atoms in the primitive cell, 15.82 Å³ per atom, 4.72 g/cm³", "Neighbours: Mg has 6 O (4 at 2.15 and 2 at 2.19 Å) [MgO₆ octahedron, angles 78 to 104°]. Te has 4 O (3 at 1.89 to 2.04 and 1 at 2.47 Å) [TeO₃ trigonal pyramid]. O1 has 2 Te at 2.04 Å (121° apart). O2 has 1 Te at 1.89 Å and 2 Mg at 2.15 Å. O3 has 2 Te at 1.90 and 2.47 Å and 1 Mg at 2.19 Å. The shortest Mg–Mg distance is 3.35 Å.", "Formation energy: −1.342 eV per atom, from hcp Mg (space group P6_3/mmc), trigonal Te (space group P3_121) and O₂ molecules.", "Magnetism: no moments survive from a start with parallel spins.", "Band gap (revPBE): 2.48 eV, direct, at Γ."]}, "run_times": {"this_calculation": ["The learned potential PET-MAD, first guess at the structure, which DFT may not use (32 atoms): 9 s on 4 vCPUs (AMD EPYC).", "revPBE single point, 2 runs (32 atoms): 24 s (90 k-points) and 28 s (24 k-points, spin-polarised) on 4 vCPUs (AMD EPYC).", "revPBE relaxation (32 atoms, 24 k-points, 9 steps): 9 s on 16 vCPUs (AMD EPYC).", "revPBE single point with band energies (32 atoms, 24 k-points, bands at 57 k-points): 10 s on 16 vCPUs (AMD EPYC).", "revPBE single point with band energies (32 atoms, 24 k-points, bands at 4 k-points): 10 s on 4 vCPUs (AMD EPYC).", "Together these used 9.8 vCPU-minutes."]}}